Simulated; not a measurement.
{"material": "amorphous Si₀.₇B₀.₃O₀.₄₁N₀.₉₆ on 4H-SiC", "family": "amorphous insulators on GaN and silicon carbide", "design": {"channel": "4H-SiC", "host": "Si", "guest": "B", "share": 0.3, "nitrogen": 0.7}, "what": "one periodic stack of amorphous Si₀.₇B₀.₃O₀.₄₁N₀.₉₆ and 4H-SiC(0001), with two interfaces", "formula": "B16C120H24N58O25Si158", "method": "Quenched from the melt with the learned potential PET-MAD, and partly relaxed in r²SCAN with the channel's inner planes held. The barriers use this stack's line-up, HSE06 edges for the channel, and dielectric-dependent PBE0 edges for the vibrating glass. The channel is two mirrored halves, whose backs are capped with hydrogen and face each other across a gap.", "check_against_measurements": {"summary": "Barriers for holes were compared with 18 photoemission values from three groups, mostly of simple oxides on GaN. A change of insulator within one group's values was 0.63 eV off, against 1.03 eV for predicting no change, but among the metal oxides alone it was hardly better than predicting no change. Barriers for electrons failed the same check (1.6 eV off, no better than no change), and oxynitrides, the interface's own dipole and the other properties are unchecked.", "properties": {"barrier for holes": {"bar": "missed, with an error in a change of 0.63 eV, where 0.5 was allowed and predicting no change gives 1.03", "least_change_taken_as_resolved": "0.65 eV"}}, "failed": {"barrier for electrons": "an error in a change of 1.63 eV, against a bar of 0.50 and 1.60 for predicting no change"}}, "known_limit": "Against 12 measured cases on GaN and SiC, ten of this method's conduction edges were within about 0.8 eV, as often high as low. MgO's was about 3 eV too low, and that of an oxide of Al and Ti 1.5 eV too high. So a change in the barrier for electrons between insulators was no better than predicting none.", "caveats": ["By our own rule, a cell is partly crystallised if its cations' strongest Bragg peak is over half a perfect crystal's. Glassy ones have 0.15 to 0.4 of it, and some lie between.", "The hybrid's gaps of these glasses can miss those of real films by about 2 eV either way. Silica's is 9.9 eV against a measured 8.9 (Afanas'ev and Stesmans, 2000), and MgO's barriers on GaN are 2.3 eV for holes and 0.1 for electrons, against a measured 1.2 and 2.8 (Supardan and colleagues, 2019)."], "quench_ps": 13.8, "partly_crystallised": false, "strongest_bragg_peak_of_the_cations": 0.154, "barriers_ev": {"electrons": 1.817, "holes": 0.953}, "r2scan_gap_at_one_k_point_ev": 1.623, "largest_force_left_ev_angstrom": 0.082, "structure_from_learned_potential": {"lattice_angstrom": [[9.228, 5.328, 0.0], [-9.228, 5.328, 0.0], [0.0, 0.0, 44.769]], "sites_fractional": [["Si", 0.9953, 0.5034, 0.6133], ["Si", 0.1629, 0.8374, 0.6141], ["Si", 0.006, 0.0054, 0.6094], ["Si", 0.1716, 0.3312, 0.6175], ["Si", 0.332, 0.6692, 0.6127], ["Si", 0.3378, 0.1698, 0.6091], ["Si", 0.4968, 0.514, 0.6129], ["Si", 0.6692, 0.8364, 0.6113], ["Si", 0.4954, 0.9987, 0.6127], ["Si", 0.6664, 0.3538, 0.6148], ["Si", 0.8306, 0.6757, 0.6084], ["Si", 0.8283, 0.1684, 0.6163], ["C", 0.1652, 0.6706, 0.5998], ["C", 0.3316, 0.999, 0.5977], ["C", 0.1711, 0.1736, 0.5976], ["C", 0.327, 0.5007, 0.5994], ["C", 0.5011, 0.8353, 0.5979], ["C", 0.5006, 0.3447, 0.5987], ["C", 0.6628, 0.6705, 0.5962], ["C", 0.8355, 0.0068, 0.5986], ["C", 0.6643, 0.1749, 0.6016], ["C", 0.8334, 0.5068, 0.5974], ["C", 0.0022, 0.8373, 0.5966], ["C", 0.0014, 0.3335, 0.603], ["Si", 0.1664, 0.6677, 0.5567], ["Si", 0.3329, 0.9988, 0.5557], ["Si", 0.1675, 0.1691, 0.5556], ["Si", 0.3315, 0.4993, 0.5566], ["Si", 0.5002, 0.8333, 0.5559], ["Si", 0.5011, 0.3361, 0.5562], ["Si", 0.6651, 0.6669, 0.555], ["Si", 0.8333, 0.0017, 0.5561], ["Si", 0.6664, 0.1687, 0.5574], ["Si", 0.8331, 0.5005, 0.5557], ["Si", 0.0013, 0.8338, 0.5551], ["Si", 0.0007, 0.3327, 0.5577], ["C", 0.1667, 0.5, 0.5419], ["C", 0.3333, 0.8333, 0.5419], ["C", 0.1667, 1.0, 0.5419], ["C", 0.3333, 0.3333, 0.5419], ["C", 0.5, 0.6667, 0.5419], ["C", 0.5, 0.1667, 0.5419], ["C", 0.6667, 0.5, 0.5419], ["C", 0.8333, 0.8333, 0.5419], ["C", 0.6667, 1.0, 0.5419], ["C", 0.8333, 0.3333, 0.5419], ["C", 0.0, 0.6667, 0.5419], ["C", 0.0, 0.1667, 0.5419], ["Si", 0.1667, 0.5, 0.4996], ["Si", 0.3333, 0.8333, 0.4996], ["Si", 0.1667, 1.0, 0.4996], ["Si", 0.3333, 0.3333, 0.4996], ["Si", 0.5, 0.6667, 0.4996], ["Si", 0.5, 0.1667, 0.4996], ["Si", 0.6667, 0.5, 0.4996], ["Si", 0.8333, 0.8333, 0.4996], ["Si", 0.6667, 1.0, 0.4996], ["Si", 0.8333, 0.3333, 0.4996], ["Si", 0.0, 0.6667, 0.4996], ["Si", 0.0, 0.1667, 0.4996], ["C", 0.1667, 0.6667, 0.4856], ["C", 0.3333, 0.0, 0.4856], ["C", 0.1667, 0.1667, 0.4856], ["C", 0.3333, 0.5, 0.4856], ["C", 0.5, 0.8333, 0.4856], ["C", 0.5, 0.3333, 0.4856], ["C", 0.6667, 0.6667, 0.4856], ["C", 0.8333, 0.0, 0.4856], ["C", 0.6667, 0.1667, 0.4856], ["C", 0.8333, 0.5, 0.4856], ["C", 0.0, 0.8333, 0.4856], ["C", 0.0, 0.3333, 0.4856], ["Si", 0.1667, 0.6667, 0.4434], ["Si", 0.3333, 0.0, 0.4434], ["Si", 0.1667, 0.1667, 0.4434], ["Si", 0.3333, 0.5, 0.4434], ["Si", 0.5, 0.8333, 0.4434], ["Si", 0.5, 0.3333, 0.4434], ["Si", 0.6667, 0.6667, 0.4434], ["Si", 0.8333, 0.0, 0.4434], ["Si", 0.6667, 0.1667, 0.4434], ["Si", 0.8333, 0.5, 0.4434], ["Si", 0.0, 0.8333, 0.4434], ["Si", 0.0, 0.3333, 0.4434], ["C", 1.0, 0.5, 0.4295], ["C", 0.1667, 0.8333, 0.4295], ["C", 0.0, 0.0, 0.4295], ["C", 0.1667, 0.3333, 0.4295], ["C", 0.3333, 0.6667, 0.4295], ["C", 0.3333, 0.1667, 0.4295], ["C", 0.5, 0.5, 0.4295], ["C", 0.6667, 0.8333, 0.4295], ["C", 0.5, 1.0, 0.4295], ["C", 0.6667, 0.3333, 0.4295], ["C", 0.8333, 0.6667, 0.4295], ["C", 0.8333, 0.1667, 0.4295], ["Si", 1.0, 0.5, 0.3872], ["Si", 0.1667, 0.8333, 0.3872], ["Si", 0.0, 0.0, 0.3872], ["Si", 0.1667, 0.3333, 0.3872], ["Si", 0.3333, 0.6667, 0.3872], ["Si", 0.3333, 0.1667, 0.3872], ["Si", 0.5, 0.5, 0.3872], ["Si", 0.6667, 0.8333, 0.3872], ["Si", 0.5, 1.0, 0.3872], ["Si", 0.6667, 0.3333, 0.3872], ["Si", 0.8333, 0.6667, 0.3872], ["Si", 0.8333, 0.1667, 0.3872], ["C", 0.1667, 0.6667, 0.3731], ["C", 0.3333, 0.0, 0.3731], ["C", 0.1667, 0.1667, 0.3731], ["C", 0.3333, 0.5, 0.3731], ["C", 0.5, 0.8333, 0.3731], ["C", 0.5, 0.3333, 0.3731], ["C", 0.6667, 0.6667, 0.3731], ["C", 0.8333, 0.0, 0.3731], ["C", 0.6667, 0.1667, 0.3731], ["C", 0.8333, 0.5, 0.3731], ["C", 0.0, 0.8333, 0.3731], ["C", 0.0, 0.3333, 0.3731], ["H", 0.1667, 0.6667, 0.3492], ["H", 0.3333, 0.0, 0.3492], ["H", 0.1667, 0.1667, 0.3492], ["H", 0.3333, 0.5, 0.3492], ["H", 0.5, 0.8333, 0.3492], ["H", 0.5, 0.3333, 0.3492], ["H", 0.6667, 0.6667, 0.3492], ["H", 0.8333, 0.0, 0.3492], ["H", 0.6667, 0.1667, 0.3492], ["H", 0.8333, 0.5, 0.3492], ["H", 0.0, 0.8333, 0.3492], ["H", 0.0, 0.3333, 0.3492], ["Si", 0.0158, 0.5022, 0.0002], ["Si", 0.1651, 0.8234, 1.0], ["Si", 0.9987, 0.9951, 0.9974], ["Si", 0.177, 0.3271, 0.9997], ["Si", 0.3338, 0.6714, 0.0021], ["Si", 0.3401, 0.1629, 0.9995], ["Si", 0.4973, 0.499, 0.0006], ["Si", 0.6652, 0.8349, 0.001], ["Si", 0.5041, 0.0028, 0.0034], ["Si", 0.6702, 0.3416, 0.0018], ["Si", 0.8324, 0.6677, 0.9994], ["Si", 0.8414, 0.1792, 0.9985], ["C", 0.169, 0.6665, 0.0168], ["C", 0.3333, 0.9955, 0.0141], ["C", 0.1676, 0.1569, 0.0133], ["C", 0.3335, 0.5006, 0.0137], ["C", 0.5032, 0.8362, 0.016], ["C", 0.4989, 0.3333, 0.0152], ["C", 0.6657, 0.6669, 0.0141], ["C", 0.8357, 0.004, 0.0116], ["C", 0.6715, 0.1725, 0.0139], ["C", 0.8415, 0.5042, 0.0131], ["C", 0.9998, 0.8324, 0.0125], ["C", 0.0087, 0.3322, 0.014], ["Si", 0.1666, 0.6664, 0.0574], ["Si", 0.3327, 0.999, 0.0565], ["Si", 0.1664, 0.1642, 0.0558], ["Si", 0.3328, 0.4997, 0.0562], ["Si", 0.5003, 0.8337, 0.0574], ["Si", 0.4992, 0.3332, 0.0567], ["Si", 0.6663, 0.6665, 0.0563], ["Si", 0.8344, 0.0014, 0.0554], ["Si", 0.6681, 0.168, 0.0565], ["Si", 0.8353, 0.5014, 0.0559], ["Si", 0.9998, 0.8334, 0.0556], ["Si", 0.0018, 0.3331, 0.0561], ["C", 0.1667, 0.5, 0.0702], ["C", 0.3333, 0.8333, 0.0702], ["C", 0.1667, 1.0, 0.0702], ["C", 0.3333, 0.3333, 0.0702], ["C", 0.5, 0.6667, 0.0702], ["C", 0.5, 0.1667, 0.0702], ["C", 0.6667, 0.5, 0.0702], ["C", 0.8333, 0.8333, 0.0702], ["C", 0.6667, 1.0, 0.0702], ["C", 0.8333, 0.3333, 0.0702], ["C", 0.0, 0.6667, 0.0702], ["C", 0.0, 0.1667, 0.0702], ["Si", 0.1667, 0.5, 0.1125], ["Si", 0.3333, 0.8333, 0.1125], ["Si", 0.1667, 1.0, 0.1125], ["Si", 0.3333, 0.3333, 0.1125], ["Si", 0.5, 0.6667, 0.1125], ["Si", 0.5, 0.1667, 0.1125], ["Si", 0.6667, 0.5, 0.1125], ["Si", 0.8333, 0.8333, 0.1125], ["Si", 0.6667, 1.0, 0.1125], ["Si", 0.8333, 0.3333, 0.1125], ["Si", 0.0, 0.6667, 0.1125], ["Si", 0.0, 0.1667, 0.1125], ["C", 0.1667, 0.6667, 0.1266], ["C", 0.3333, 0.0, 0.1266], ["C", 0.1667, 0.1667, 0.1266], ["C", 0.3333, 0.5, 0.1266], ["C", 0.5, 0.8333, 0.1266], ["C", 0.5, 0.3333, 0.1266], ["C", 0.6667, 0.6667, 0.1266], ["C", 0.8333, 0.0, 0.1266], ["C", 0.6667, 0.1667, 0.1266], ["C", 0.8333, 0.5, 0.1266], ["C", 0.0, 0.8333, 0.1266], ["C", 0.0, 0.3333, 0.1266], ["Si", 0.1667, 0.6667, 0.1687], ["Si", 0.3333, 0.0, 0.1687], ["Si", 0.1667, 0.1667, 0.1687], ["Si", 0.3333, 0.5, 0.1687], ["Si", 0.5, 0.8333, 0.1687], ["Si", 0.5, 0.3333, 0.1687], ["Si", 0.6667, 0.6667, 0.1687], ["Si", 0.8333, 0.0, 0.1687], ["Si", 0.6667, 0.1667, 0.1687], ["Si", 0.8333, 0.5, 0.1687], ["Si", 0.0, 0.8333, 0.1687], ["Si", 0.0, 0.3333, 0.1687], ["C", 1.0, 0.5, 0.1827], ["C", 0.1667, 0.8333, 0.1827], ["C", 0.0, 0.0, 0.1827], ["C", 0.1667, 0.3333, 0.1827], ["C", 0.3333, 0.6667, 0.1827], ["C", 0.3333, 0.1667, 0.1827], ["C", 0.5, 0.5, 0.1827], ["C", 0.6667, 0.8333, 0.1827], ["C", 0.5, 1.0, 0.1827], ["C", 0.6667, 0.3333, 0.1827], ["C", 0.8333, 0.6667, 0.1827], ["C", 0.8333, 0.1667, 0.1827], ["Si", 1.0, 0.5, 0.225], ["Si", 0.1667, 0.8333, 0.225], ["Si", 0.0, 0.0, 0.225], ["Si", 0.1667, 0.3333, 0.225], ["Si", 0.3333, 0.6667, 0.225], ["Si", 0.3333, 0.1667, 0.225], ["Si", 0.5, 0.5, 0.225], ["Si", 0.6667, 0.8333, 0.225], ["Si", 0.5, 1.0, 0.225], ["Si", 0.6667, 0.3333, 0.225], ["Si", 0.8333, 0.6667, 0.225], ["Si", 0.8333, 0.1667, 0.225], ["C", 0.1667, 0.6667, 0.2391], ["C", 0.3333, 0.0, 0.2391], ["C", 0.1667, 0.1667, 0.2391], ["C", 0.3333, 0.5, 0.2391], ["C", 0.5, 0.8333, 0.2391], ["C", 0.5, 0.3333, 0.2391], ["C", 0.6667, 0.6667, 0.2391], ["C", 0.8333, 0.0, 0.2391], ["C", 0.6667, 0.1667, 0.2391], ["C", 0.8333, 0.5, 0.2391], ["C", 0.0, 0.8333, 0.2391], ["C", 0.0, 0.3333, 0.2391], ["H", 0.1667, 0.6667, 0.263], ["H", 0.3333, 0.0, 0.263], ["H", 0.1667, 0.1667, 0.263], ["H", 0.3333, 0.5, 0.263], ["H", 0.5, 0.8333, 0.263], ["H", 0.5, 0.3333, 0.263], ["H", 0.6667, 0.6667, 0.263], ["H", 0.8333, 0.0, 0.263], ["H", 0.6667, 0.1667, 0.263], ["H", 0.8333, 0.5, 0.263], ["H", 0.0, 0.8333, 0.263], ["H", 0.0, 0.3333, 0.263], ["Si", 0.6115, 0.8117, 0.8919], ["Si", 0.888, 0.4152, 0.7801], ["O", 0.298, 0.9571, 0.912], ["O", 0.8882, 0.0882, 0.7065], ["N", 0.6414, 0.3755, 0.7383], ["Si", 0.118, 0.1308, 0.8676], ["Si", 0.8061, 0.0321, 0.8465], ["Si", 0.969, 0.3646, 0.94], ["N", 0.3303, 0.1861, 0.7438], ["B", 0.184, 0.669, 0.9522], ["B", 0.9795, 0.4821, 0.6812], ["N", 0.4525, 0.8138, 0.8119], ["Si", 0.4886, 0.929, 0.8415], ["B", 0.3929, 0.5894, 0.6669], ["N", 0.0205, 0.3803, 0.6922], ["N", 0.1349, 0.2553, 0.7259], ["N", 0.4902, 0.8391, 0.9137], ["O", 0.0324, 0.005, 0.6449], ["N", 0.8813, 0.7321, 0.7346], ["Si", 0.8556, 0.5132, 0.848], ["N", 0.9892, 0.9636, 0.8003], ["N", 0.1888, 0.0828, 0.6944], ["Si", 0.1332, 0.9602, 0.8136], ["Si", 0.6416, 0.9702, 0.6645], ["B", 0.1809, 0.1314, 0.7257], ["O", 0.0162, 0.3786, 0.7834], ["N", 0.4921, 0.0657, 0.7329], ["N", 0.4893, 0.5439, 0.6515], ["B", 0.348, 0.4046, 0.9469], ["N", 0.4836, 0.961, 0.6509], ["Si", 0.4768, 0.4593, 0.8904], ["Si", 0.091, 0.1578, 0.9383], ["N", 0.4483, 0.3078, 0.8067], ["Si", 0.4479, 0.4406, 0.8271], ["Si", 0.1705, 0.7154, 0.8432], ["N", 0.3283, 0.8377, 0.7607], ["N", 0.8013, 0.6665, 0.9609], ["N", 0.1696, 0.8464, 0.6546], ["O", 0.9548, 0.7351, 0.9118], ["B", 0.1864, 0.3452, 0.9012], ["O", 0.8594, 0.2236, 0.9622], ["Si", 0.5844, 0.4855, 0.6737], ["N", 0.222, 0.0833, 0.8453], ["O", 0.1512, 0.7841, 0.9645], ["N", 0.4589, 0.3574, 0.8597], ["N", 0.3386, 0.5391, 0.6984], ["Si", 0.6528, 0.5018, 0.9487], ["B", 0.8135, 0.7359, 0.7069], ["O", 0.9082, 0.523, 0.7543], ["N", 0.2163, 0.2994, 0.963], ["Si", 0.8867, 0.8139, 0.9357], ["N", 0.6546, 0.3491, 0.9638], ["B", 0.0233, 0.8563, 0.7374], ["N", 0.1575, 0.0976, 0.9073], ["Si", 0.4752, 0.3481, 0.7285], ["O", 0.519, 0.0128, 0.9644], ["B", 0.8282, 0.4923, 0.664], ["O", 0.604, 0.956, 0.7002], ["N", 0.7681, 0.8123, 0.9085], ["Si", 0.4962, 0.8423, 0.9512], ["N", 0.4082, 0.5597, 0.8201], ["N", 0.8876, 0.4389, 0.9175], ["O", 0.4908, 0.7192, 0.7518], ["O", 0.7546, 0.2335, 0.709], ["N", 0.558, 0.6371, 0.8801], ["Si", 0.4754, 0.8332, 0.7734], ["O", 0.1126, 0.8032, 0.8235], ["O", 0.1779, 0.307, 0.8717], ["N", 0.816, 0.4193, 0.8142], ["N", 0.7514, 0.3478, 0.8652], ["B", 0.3567, 0.6552, 0.8189], ["N", 0.5759, 0.1879, 0.9133], ["N", 0.7932, 0.1397, 0.6554], ["N", 0.6491, 0.4869, 0.909], ["B", 0.4837, 0.954, 0.7124], ["O", 0.8216, 0.7094, 0.6438], ["Si", 0.2949, 0.2243, 0.6713], ["N", 0.3394, 0.8297, 0.7046], ["Si", 0.0111, 0.6132, 0.9039], ["N", 0.3298, 0.8309, 0.8632], ["B", 0.2557, 0.8085, 0.7318], ["O", 0.6383, 0.8423, 0.9645], ["Si", 0.0736, 0.9331, 0.6729], ["Si", 0.3266, 0.8184, 0.9006], ["B", 0.2302, 0.0255, 0.9095], ["B", 0.9762, 0.1109, 0.7304], ["O", 0.203, 0.2792, 0.7859], ["Si", 0.4096, 0.1927, 0.8383], ["Si", 0.7308, 0.6592, 0.887], ["O", 0.2303, 0.5027, 0.7529], ["Si", 0.6507, 0.2238, 0.7351], ["Si", 0.3222, 0.0035, 0.7546], ["N", 0.9894, 0.9862, 0.9565], ["N", 0.0685, 0.5127, 0.9635], ["O", 0.3505, 0.1642, 0.6449], ["O", 0.7892, 0.6216, 0.8566], ["N", 0.5237, 0.1143, 0.837], ["N", 0.8829, 0.5227, 0.6949], ["N", 0.3325, 0.4103, 0.9146], ["Si", 0.8684, 0.2113, 0.6893], ["O", 0.3742, 0.1493, 0.9631], ["O", 0.2119, 0.6105, 0.825], ["Si", 0.313, 0.2171, 0.7813], ["N", 0.0523, 0.2823, 0.9199], ["Si", 0.1767, 0.3774, 0.6923], ["O", 0.4518, 0.466, 0.7468], ["N", 0.1819, 0.676, 0.9177], ["N", 0.6388, 0.9312, 0.8622], ["O", 0.7528, 0.241, 0.7679], ["Si", 0.1195, 0.3339, 0.7629], ["Si", 0.7106, 0.2467, 0.8331], ["N", 0.7857, 0.1384, 0.8204], ["N", 0.2788, 0.0441, 0.7898], ["Si", 0.5311, 0.1798, 0.9482], ["Si", 0.7853, 0.1103, 0.7814], ["N", 0.8937, 0.8497, 0.6862], ["N", 0.682, 0.4218, 0.6523], ["N", 0.3378, 0.709, 0.9647], ["N", 0.042, 0.0093, 0.7419], ["N", 0.1604, 0.8681, 0.7354], ["N", 0.686, 0.5966, 0.7021], ["N", 0.9577, 0.5033, 0.6501], ["N", 0.1972, 0.3084, 0.658], ["O", 0.641, 0.9702, 0.7712], ["Si", 0.8044, 0.544, 0.7273], ["B", 0.9901, 0.023, 0.7731], ["Si", 0.3166, 0.8223, 0.6663], ["Si", 0.385, 0.5662, 0.7358], ["N", 0.3299, 0.6687, 0.652], ["Si", 0.7122, 0.3437, 0.9018], ["N", 0.9356, 0.1252, 0.7643], ["N", 0.6922, 0.8483, 0.6507], ["N", 0.9422, 0.042, 0.8633], ["B", 0.8004, 0.8099, 0.6597], ["N", 0.0232, 0.6059, 0.8654], ["N", 0.4906, 0.4879, 0.9614], ["N", 0.4438, 0.3385, 0.6917]]}, "structure_after_r2scan": {"lattice_angstrom": [[9.228, 5.328, 0.0], [-9.228, 5.328, 0.0], [0.0, 0.0, 44.769]], "sites_fractional": [["Si", 0.9946, 0.5012, 0.613], ["Si", 0.162, 0.8351, 0.6137], ["Si", 0.0052, 0.0025, 0.6094], ["Si", 0.1704, 0.3284, 0.6171], ["Si", 0.3317, 0.6667, 0.6122], ["Si", 0.3364, 0.1675, 0.6089], ["Si", 0.4961, 0.5108, 0.6125], ["Si", 0.6685, 0.8338, 0.6109], ["Si", 0.4943, 0.9966, 0.6124], ["Si", 0.6655, 0.3505, 0.6144], ["Si", 0.8298, 0.6732, 0.6082], ["Si", 0.8273, 0.1658, 0.616], ["C", 0.1648, 0.6685, 0.5994], ["C", 0.3308, 0.9975, 0.5975], ["C", 0.1697, 0.1708, 0.5974], ["C", 0.3265, 0.4984, 0.5989], ["C", 0.5005, 0.8335, 0.5975], ["C", 0.4994, 0.3418, 0.5983], ["C", 0.6619, 0.6678, 0.5959], ["C", 0.8351, 0.0047, 0.5985], ["C", 0.6636, 0.1726, 0.6012], ["C", 0.8328, 0.5048, 0.5972], ["C", 0.001, 0.8349, 0.5963], ["C", 0.0004, 0.3317, 0.6026], ["Si", 0.1662, 0.6673, 0.5566], ["Si", 0.3327, 0.9985, 0.5557], ["Si", 0.1672, 0.1686, 0.5557], ["Si", 0.3314, 0.4988, 0.5565], ["Si", 0.5002, 0.8329, 0.5558], ["Si", 0.5009, 0.3358, 0.5561], ["Si", 0.6649, 0.6665, 0.5549], ["Si", 0.8335, 0.0014, 0.5562], ["Si", 0.6662, 0.1682, 0.5574], ["Si", 0.833, 0.5003, 0.5557], ["Si", 0.0012, 0.8333, 0.5551], ["Si", 0.0006, 0.3322, 0.5577], ["C", 0.1667, 0.5, 0.5419], ["C", 0.3333, 0.8333, 0.5419], ["C", 0.1667, 1.0, 0.5419], ["C", 0.3333, 0.3333, 0.5419], ["C", 0.5, 0.6667, 0.5419], ["C", 0.5, 0.1667, 0.5419], ["C", 0.6667, 0.5, 0.5419], ["C", 0.8333, 0.8333, 0.5419], ["C", 0.6667, 1.0, 0.5419], ["C", 0.8333, 0.3333, 0.5419], ["C", 0.0, 0.6667, 0.5419], ["C", 0.0, 0.1667, 0.5419], ["Si", 0.1667, 0.5, 0.4996], ["Si", 0.3333, 0.8333, 0.4996], ["Si", 0.1667, 1.0, 0.4996], ["Si", 0.3333, 0.3333, 0.4996], ["Si", 0.5, 0.6667, 0.4996], ["Si", 0.5, 0.1667, 0.4996], ["Si", 0.6667, 0.5, 0.4996], ["Si", 0.8333, 0.8333, 0.4996], ["Si", 0.6667, 1.0, 0.4996], ["Si", 0.8333, 0.3333, 0.4996], ["Si", 0.0, 0.6667, 0.4996], ["Si", 0.0, 0.1667, 0.4996], ["C", 0.1667, 0.6667, 0.4856], ["C", 0.3333, 0.0, 0.4856], ["C", 0.1667, 0.1667, 0.4856], ["C", 0.3333, 0.5, 0.4856], ["C", 0.5, 0.8333, 0.4856], ["C", 0.5, 0.3333, 0.4856], ["C", 0.6667, 0.6667, 0.4856], ["C", 0.8333, 0.0, 0.4856], ["C", 0.6667, 0.1667, 0.4856], ["C", 0.8333, 0.5, 0.4856], ["C", 0.0, 0.8333, 0.4856], ["C", 0.0, 0.3333, 0.4856], ["Si", 0.1667, 0.6667, 0.4434], ["Si", 0.3333, 0.0, 0.4434], ["Si", 0.1667, 0.1667, 0.4434], ["Si", 0.3333, 0.5, 0.4434], ["Si", 0.5, 0.8333, 0.4434], ["Si", 0.5, 0.3333, 0.4434], ["Si", 0.6667, 0.6667, 0.4434], ["Si", 0.8333, 0.0, 0.4434], ["Si", 0.6667, 0.1667, 0.4434], ["Si", 0.8333, 0.5, 0.4434], ["Si", 0.0, 0.8333, 0.4434], ["Si", 0.0, 0.3333, 0.4434], ["C", 1.0, 0.5, 0.4295], ["C", 0.1667, 0.8333, 0.4295], ["C", 0.0, 0.0, 0.4295], ["C", 0.1667, 0.3333, 0.4295], ["C", 0.3333, 0.6667, 0.4295], ["C", 0.3333, 0.1667, 0.4295], ["C", 0.5, 0.5, 0.4295], ["C", 0.6667, 0.8333, 0.4295], ["C", 0.5, 1.0, 0.4295], ["C", 0.6667, 0.3333, 0.4295], ["C", 0.8333, 0.6667, 0.4295], ["C", 0.8333, 0.1667, 0.4295], ["Si", 1.0, 0.5, 0.3872], ["Si", 0.1667, 0.8333, 0.3872], ["Si", 0.0, 0.0, 0.3872], ["Si", 0.1667, 0.3333, 0.3872], ["Si", 0.3333, 0.6667, 0.3872], ["Si", 0.3333, 0.1667, 0.3872], ["Si", 0.5, 0.5, 0.3872], ["Si", 0.6667, 0.8333, 0.3872], ["Si", 0.5, 1.0, 0.3872], ["Si", 0.6667, 0.3333, 0.3872], ["Si", 0.8333, 0.6667, 0.3872], ["Si", 0.8333, 0.1667, 0.3872], ["C", 0.1667, 0.6667, 0.3731], ["C", 0.3333, 0.0, 0.3731], ["C", 0.1667, 0.1667, 0.3731], ["C", 0.3333, 0.5, 0.3731], ["C", 0.5, 0.8333, 0.3731], ["C", 0.5, 0.3333, 0.3731], ["C", 0.6667, 0.6667, 0.3731], ["C", 0.8333, 0.0, 0.3731], ["C", 0.6667, 0.1667, 0.3731], ["C", 0.8333, 0.5, 0.3731], ["C", 0.0, 0.8333, 0.3731], ["C", 0.0, 0.3333, 0.3731], ["H", 0.1667, 0.6667, 0.3492], ["H", 0.3333, 0.0, 0.3492], ["H", 0.1667, 0.1667, 0.3492], ["H", 0.3333, 0.5, 0.3492], ["H", 0.5, 0.8333, 0.3492], ["H", 0.5, 0.3333, 0.3492], ["H", 0.6667, 0.6667, 0.3492], ["H", 0.8333, 0.0, 0.3492], ["H", 0.6667, 0.1667, 0.3492], ["H", 0.8333, 0.5, 0.3492], ["H", 0.0, 0.8333, 0.3492], ["H", 0.0, 0.3333, 0.3492], ["Si", 0.0138, 0.4993, 0.9997], ["Si", 0.1629, 0.8205, 0.9995], ["Si", 0.9972, 0.9927, 0.9972], ["Si", 0.1756, 0.3248, 0.9992], ["Si", 0.3319, 0.6688, 0.0015], ["Si", 0.3388, 0.161, 0.9992], ["Si", 0.4962, 0.4964, 0.0001], ["Si", 0.6633, 0.8328, 0.0007], ["Si", 0.5022, 0.9998, 0.0029], ["Si", 0.6689, 0.3385, 0.0014], ["Si", 0.8311, 0.6652, 0.9991], ["Si", 0.84, 0.1763, 0.9984], ["C", 0.1675, 0.6641, 0.0165], ["C", 0.3315, 0.9929, 0.0137], ["C", 0.1663, 0.155, 0.0131], ["C", 0.3327, 0.4988, 0.0134], ["C", 0.5015, 0.8338, 0.0157], ["C", 0.4981, 0.3313, 0.015], ["C", 0.6646, 0.6653, 0.0137], ["C", 0.8341, 0.0017, 0.0114], ["C", 0.6699, 0.1695, 0.0136], ["C", 0.8399, 0.5019, 0.0129], ["C", 0.9987, 0.8302, 0.0124], ["C", 0.0071, 0.33, 0.014], ["Si", 0.1664, 0.666, 0.0572], ["Si", 0.3322, 0.9983, 0.0562], ["Si", 0.166, 0.1636, 0.0557], ["Si", 0.3326, 0.4994, 0.0561], ["Si", 0.4999, 0.8333, 0.0572], ["Si", 0.4988, 0.3327, 0.0565], ["Si", 0.6659, 0.6661, 0.0561], ["Si", 0.8341, 0.001, 0.0553], ["Si", 0.6678, 0.1675, 0.0563], ["Si", 0.8351, 0.501, 0.0557], ["Si", 0.9997, 0.8329, 0.0555], ["Si", 0.0016, 0.3327, 0.056], ["C", 0.1667, 0.5, 0.0702], ["C", 0.3333, 0.8333, 0.0702], ["C", 0.1667, 1.0, 0.0702], ["C", 0.3333, 0.3333, 0.0702], ["C", 0.5, 0.6667, 0.0702], ["C", 0.5, 0.1667, 0.0702], ["C", 0.6667, 0.5, 0.0702], ["C", 0.8333, 0.8333, 0.0702], ["C", 0.6667, 1.0, 0.0702], ["C", 0.8333, 0.3333, 0.0702], ["C", 0.0, 0.6667, 0.0702], ["C", 0.0, 0.1667, 0.0702], ["Si", 0.1667, 0.5, 0.1125], ["Si", 0.3333, 0.8333, 0.1125], ["Si", 0.1667, 1.0, 0.1125], ["Si", 0.3333, 0.3333, 0.1125], ["Si", 0.5, 0.6667, 0.1125], ["Si", 0.5, 0.1667, 0.1125], ["Si", 0.6667, 0.5, 0.1125], ["Si", 0.8333, 0.8333, 0.1125], ["Si", 0.6667, 1.0, 0.1125], ["Si", 0.8333, 0.3333, 0.1125], ["Si", 0.0, 0.6667, 0.1125], ["Si", 0.0, 0.1667, 0.1125], ["C", 0.1667, 0.6667, 0.1266], ["C", 0.3333, 0.0, 0.1266], ["C", 0.1667, 0.1667, 0.1266], ["C", 0.3333, 0.5, 0.1266], ["C", 0.5, 0.8333, 0.1266], ["C", 0.5, 0.3333, 0.1266], ["C", 0.6667, 0.6667, 0.1266], ["C", 0.8333, 0.0, 0.1266], ["C", 0.6667, 0.1667, 0.1266], ["C", 0.8333, 0.5, 0.1266], ["C", 0.0, 0.8333, 0.1266], ["C", 0.0, 0.3333, 0.1266], ["Si", 0.1667, 0.6667, 0.1687], ["Si", 0.3333, 0.0, 0.1687], ["Si", 0.1667, 0.1667, 0.1687], ["Si", 0.3333, 0.5, 0.1687], ["Si", 0.5, 0.8333, 0.1687], ["Si", 0.5, 0.3333, 0.1687], ["Si", 0.6667, 0.6667, 0.1687], ["Si", 0.8333, 0.0, 0.1687], ["Si", 0.6667, 0.1667, 0.1687], ["Si", 0.8333, 0.5, 0.1687], ["Si", 0.0, 0.8333, 0.1687], ["Si", 0.0, 0.3333, 0.1687], ["C", 1.0, 0.5, 0.1827], ["C", 0.1667, 0.8333, 0.1827], ["C", 0.0, 0.0, 0.1827], ["C", 0.1667, 0.3333, 0.1827], ["C", 0.3333, 0.6667, 0.1827], ["C", 0.3333, 0.1667, 0.1827], ["C", 0.5, 0.5, 0.1827], ["C", 0.6667, 0.8333, 0.1827], ["C", 0.5, 1.0, 0.1827], ["C", 0.6667, 0.3333, 0.1827], ["C", 0.8333, 0.6667, 0.1827], ["C", 0.8333, 0.1667, 0.1827], ["Si", 1.0, 0.5, 0.225], ["Si", 0.1667, 0.8333, 0.225], ["Si", 0.0, 0.0, 0.225], ["Si", 0.1667, 0.3333, 0.225], ["Si", 0.3333, 0.6667, 0.225], ["Si", 0.3333, 0.1667, 0.225], ["Si", 0.5, 0.5, 0.225], ["Si", 0.6667, 0.8333, 0.225], ["Si", 0.5, 1.0, 0.225], ["Si", 0.6667, 0.3333, 0.225], ["Si", 0.8333, 0.6667, 0.225], ["Si", 0.8333, 0.1667, 0.225], ["C", 0.1667, 0.6667, 0.2391], ["C", 0.3333, 0.0, 0.2391], ["C", 0.1667, 0.1667, 0.2391], ["C", 0.3333, 0.5, 0.2391], ["C", 0.5, 0.8333, 0.2391], ["C", 0.5, 0.3333, 0.2391], ["C", 0.6667, 0.6667, 0.2391], ["C", 0.8333, 0.0, 0.2391], ["C", 0.6667, 0.1667, 0.2391], ["C", 0.8333, 0.5, 0.2391], ["C", 0.0, 0.8333, 0.2391], ["C", 0.0, 0.3333, 0.2391], ["H", 0.1667, 0.6667, 0.263], ["H", 0.3333, 0.0, 0.263], ["H", 0.1667, 0.1667, 0.263], ["H", 0.3333, 0.5, 0.263], ["H", 0.5, 0.8333, 0.263], ["H", 0.5, 0.3333, 0.263], ["H", 0.6667, 0.6667, 0.263], ["H", 0.8333, 0.0, 0.263], ["H", 0.6667, 0.1667, 0.263], ["H", 0.8333, 0.5, 0.263], ["H", 0.0, 0.8333, 0.263], ["H", 0.0, 0.3333, 0.263], ["Si", 0.6101, 0.8042, 0.8912], ["Si", 0.8859, 0.4082, 0.7793], ["O", 0.2982, 0.9529, 0.9111], ["O", 0.8858, 0.0823, 0.7061], ["N", 0.6378, 0.3686, 0.7378], ["Si", 0.1157, 0.1224, 0.867], ["Si", 0.805, 0.0251, 0.8461], ["Si", 0.9689, 0.3588, 0.9396], ["N", 0.3273, 0.1787, 0.7431], ["B", 0.1803, 0.665, 0.9517], ["B", 0.9765, 0.4767, 0.6809], ["N", 0.45, 0.8061, 0.8112], ["Si", 0.4867, 0.9208, 0.8408], ["B", 0.3905, 0.584, 0.6665], ["N", 0.0167, 0.3739, 0.6914], ["N", 0.1312, 0.2494, 0.7255], ["N", 0.4873, 0.8323, 0.913], ["O", 0.0331, 0.0007, 0.6447], ["N", 0.8776, 0.7256, 0.7344], ["Si", 0.8525, 0.5053, 0.8472], ["N", 0.9851, 0.9548, 0.7997], ["N", 0.1855, 0.0781, 0.6939], ["Si", 0.1291, 0.9512, 0.8129], ["Si", 0.6395, 0.9654, 0.6642], ["B", 0.178, 0.1248, 0.7253], ["O", 0.0134, 0.371, 0.782], ["N", 0.4898, 0.0593, 0.7325], ["N", 0.4876, 0.5392, 0.651], ["B", 0.3482, 0.4019, 0.9462], ["N", 0.4813, 0.9563, 0.6504], ["Si", 0.4786, 0.4542, 0.8897], ["Si", 0.0913, 0.1537, 0.938], ["N", 0.4457, 0.2999, 0.8061], ["Si", 0.4455, 0.4327, 0.8267], ["Si", 0.1685, 0.7068, 0.8422], ["N", 0.3262, 0.8315, 0.7598], ["N", 0.8004, 0.662, 0.9604], ["N", 0.1687, 0.8424, 0.654], ["O", 0.9376, 0.7199, 0.9092], ["B", 0.1863, 0.3392, 0.9004], ["O", 0.8594, 0.2185, 0.962], ["Si", 0.582, 0.4801, 0.6734], ["N", 0.2191, 0.0749, 0.8447], ["O", 0.1447, 0.778, 0.9641], ["N", 0.4577, 0.3501, 0.8593], ["N", 0.3354, 0.5332, 0.6978], ["Si", 0.6521, 0.4966, 0.9481], ["B", 0.8108, 0.7316, 0.707], ["O", 0.9044, 0.515, 0.7535], ["N", 0.2173, 0.2965, 0.9626], ["Si", 0.8817, 0.8095, 0.9355], ["N", 0.6544, 0.3452, 0.9633], ["B", 0.0204, 0.8501, 0.7372], ["N", 0.1558, 0.0914, 0.907], ["Si", 0.4717, 0.3408, 0.728], ["O", 0.5181, 0.0093, 0.9638], ["B", 0.8268, 0.4884, 0.6637], ["O", 0.601, 0.9487, 0.6997], ["N", 0.7667, 0.8091, 0.9084], ["Si", 0.494, 0.8381, 0.9505], ["N", 0.4097, 0.554, 0.8189], ["N", 0.8865, 0.4303, 0.9166], ["O", 0.4904, 0.7139, 0.7509], ["O", 0.7508, 0.227, 0.7087], ["N", 0.5618, 0.6312, 0.8796], ["Si", 0.4726, 0.8262, 0.7728], ["O", 0.1104, 0.7939, 0.8223], ["O", 0.1754, 0.2985, 0.8711], ["N", 0.8137, 0.4108, 0.8135], ["N", 0.7474, 0.3404, 0.8647], ["B", 0.3561, 0.6475, 0.8184], ["N", 0.5725, 0.1818, 0.9129], ["N", 0.7903, 0.1355, 0.655], ["N", 0.6492, 0.4797, 0.9086], ["B", 0.4818, 0.9461, 0.7123], ["O", 0.8204, 0.7072, 0.6433], ["Si", 0.2921, 0.2192, 0.6711], ["N", 0.3378, 0.8237, 0.7041], ["Si", 0.0075, 0.6036, 0.9027], ["N", 0.3269, 0.8224, 0.8624], ["B", 0.2519, 0.801, 0.7311], ["O", 0.6354, 0.8383, 0.9641], ["Si", 0.0713, 0.9275, 0.673], ["Si", 0.3237, 0.812, 0.8998], ["B", 0.2294, 0.0205, 0.9094], ["B", 0.9731, 0.1035, 0.7302], ["O", 0.2014, 0.2725, 0.7853], ["Si", 0.4069, 0.1843, 0.8377], ["Si", 0.7388, 0.6557, 0.8875], ["O", 0.2294, 0.4977, 0.7526], ["Si", 0.6473, 0.217, 0.7349], ["Si", 0.3189, 0.9958, 0.7539], ["N", 0.9882, 0.9821, 0.9562], ["N", 0.0675, 0.508, 0.963], ["O", 0.3495, 0.1616, 0.6446], ["O", 0.7871, 0.6135, 0.856], ["N", 0.5221, 0.1061, 0.836], ["N", 0.8805, 0.518, 0.6944], ["N", 0.3326, 0.4052, 0.9138], ["Si", 0.8649, 0.2049, 0.6891], ["O", 0.3741, 0.147, 0.9627], ["O", 0.2104, 0.6019, 0.8241], ["Si", 0.3102, 0.2097, 0.7807], ["N", 0.052, 0.2769, 0.9194], ["Si", 0.1732, 0.3715, 0.6921], ["O", 0.4477, 0.4584, 0.7461], ["N", 0.1775, 0.6714, 0.9171], ["N", 0.6366, 0.9221, 0.8613], ["O", 0.7499, 0.234, 0.7676], ["Si", 0.1199, 0.3285, 0.7622], ["Si", 0.7085, 0.2387, 0.8328], ["N", 0.7848, 0.1316, 0.8199], ["N", 0.2745, 0.0365, 0.7891], ["Si", 0.5301, 0.1758, 0.9479], ["Si", 0.7829, 0.1031, 0.781], ["N", 0.8909, 0.8445, 0.6859], ["N", 0.6812, 0.4192, 0.6515], ["N", 0.3348, 0.7073, 0.9641], ["N", 0.0389, 0.0021, 0.7414], ["N", 0.1563, 0.8604, 0.7339], ["N", 0.684, 0.591, 0.7016], ["N", 0.9575, 0.5015, 0.6497], ["N", 0.1958, 0.3047, 0.6573], ["O", 0.6378, 0.9644, 0.7709], ["Si", 0.7997, 0.5379, 0.7268], ["B", 0.986, 0.0149, 0.7726], ["Si", 0.3151, 0.8169, 0.666], ["Si", 0.3831, 0.5605, 0.7352], ["N", 0.3285, 0.6642, 0.6514], ["Si", 0.71, 0.3368, 0.9013], ["N", 0.9311, 0.1162, 0.7637], ["N", 0.6901, 0.8441, 0.6503], ["N", 0.94, 0.0318, 0.8627], ["B", 0.7981, 0.8055, 0.6596], ["N", 0.0211, 0.5968, 0.8644], ["N", 0.4907, 0.4845, 0.9607], ["N", 0.4422, 0.3325, 0.6912]]}, "definitions": "The barrier for holes is the channel's valence edge less the insulator's, and that for electrons is the insulator's conduction edge less the channel's. By our own rule, the glass's valence edge passes over one filled level for every 20 anions, which in oxides usually puts it 0.2 to 0.7 eV under the highest, and with nitrogen can put it further. Its conduction edge passes over up to as many empty levels that are spread over fewer than ten atoms.", "run_times": ["r²SCAN and HSE06 on the channel's crystal (8 atoms): 8 s on 16 vCPUs (Intel Xeon).", "melt, quench and vibrations of the glass with PET-MAD, 6 runs (135 atoms): 1,531 to 3,110 s each on 4 vCPUs (AMD EPYC, Intel Xeon).", "r²SCAN relaxation of the glass in the DFT code, with no result, 2 runs: 407 to 924 s each on 16 vCPUs (Intel Xeon).", "r²SCAN relaxation of the glass in the DFT code, 4 runs (135 atoms): 185 to 404 s each on 16 vCPUs (Intel Xeon).", "levels of the glass in the DFT code, once with HSE06 and twice with dielectric-dependent PBE0, 4 runs (135 atoms): 255 to 392 s each on 16 vCPUs (Intel Xeon).", "melt and quench of the insulator on the channel with PET-MAD, 10 runs (305 atoms): 1,459 to 2,209 s each on 16 vCPUs (AMD EPYC).", "r²SCAN relaxation of the stack in the DFT code, 10 runs (401 atoms): 203 to 559 s each on 16 vCPUs (Intel Xeon)."]}